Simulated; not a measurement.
{"formula": "RbGe", "space_group": "I4_1/acd", "property": "Bader charges", "method": {"name": "r²SCAN, with Bader's analysis of the density", "program": "our DFT code", "known_error": "In our tests on over 100 crystals, our DFT code's and VASP's mean charges of an element differed by 0.01 e in the median, and by about 0.3 e at most, in perchlorates, where our DFT code's match a calculation with all the electrons."}, "notes": ["A Bader charge is not an oxidation state: in a salt it's usually smaller, and in an alloy it also counts how the atoms share the space.", "Our own script averages the atoms' charges, and gives any maximum of the density on a bond between two like atoms of a non-metal or metalloid to those atoms.", "The remaining notes are on the crystal's structure and ground state.", "A real form can lie above another if it is made at high pressure or temperature. DFT can also misrank two forms, as r²SCAN puts rutile above anatase, and hcp Co above bcc.", "The gap in r²SCAN is typically 20 to 30% too narrow, by our tests."], "caution": "The crystal's structure or ground state is in some doubt; see the notes after the results.", "structure": {"origin_choice": 2, "cell": {"a": 11.1, "c": 18.075}, "sites": [["Rb", "16e", 0.143, 0, 0.25], ["Rb", "16f", 0.1208, 0.3708, 0.125], ["Ge", "32g", 0.0611, 0.1513, 0.425]], "relaxed_in": "r²SCAN", "starting_structure": "a calculated one from the Materials Project"}, "values": {"mean_charges_e": {"Rb": 0.73, "Ge": -0.73}, "mean_basin_volumes_Å3": {"Rb": 31.3, "Ge": 38.3}}, "ground_state": {"method": "r²SCAN", "program": "our DFT code", "energy_above_hull_meV_per_atom": 10, "magnetic_order": "none"}, "notes_on_the_results": {"notes": ["The remaining notes are on the crystal's structure and ground state.", "The crystal lies 10 meV per atom above another structure of this formula, a measured one (COD 8102918) in space group P-43n."]}, "run_times": {"this_property": ["Our DFT code, r²SCAN single point with Bader charges (32 atoms, 32 k-points): 38 s on 16 vCPUs (AMD EPYC)."]}}